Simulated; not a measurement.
{"formula": "CsFe(SeO3)(SeO4)", "space_group": "R32", "property": "altermagnetism and spin splitting", "method": {"name": "r²SCAN+U (U = 2.5 eV on Fe)", "program": "dft", "known_error": "Its classing of a given order agreed with a second analysis for all 137 antiferromagnets in our tests, so it is as sure as the calculated order and structure."}, "notes": ["The remaining notes are on the crystal's structure and ground state.", "A non-collinear magnetic order, of which none was calculated, may be lower.", "In our tests on oxides, the gap in r²SCAN with a U missed measured ones by 0.5 eV on average, and was about as often too wide as too narrow.", "r²SCAN+U can choose the wrong magnetic order, or give one to a crystal that really has none."], "structure": {"cell": {"a": 5.423, "c": 44.569}, "sites": [["Cs", "3a", 0, 0, 0], ["Cs", "3b", 0, 0, 0.5], ["Fe", "6c", 0, 0, 0.098], ["Se", "6c", 0, 0, 0.2297], ["Se", "6c", 0, 0, 0.3893], ["O", "6c", 0, 0, 0.3531], ["O", "18f", 0.0072, 0.5597, 0.2649], ["O", "18f", 0.0149, 0.4684, 0.4551]], "relaxed_in": "r²SCAN+U (U = 2.5 eV on Fe)", "starting_structure": "a guess, made by putting other elements into another crystal's structure, and relaxing or resizing it with learned potentials"}, "values": {"is_altermagnet": false, "largest_spin_moment_within_a_sphere_μB": 3.98, "best_other_order_less_best_altermagnet_meV_per_magnetic_atom": -13}, "ground_state": {"method": "r²SCAN+U", "program": "dft", "energy_above_hull_meV_per_atom": 0, "magnetic_order": "antiferromagnetic"}, "notes_on_the_results": {"notes": ["In the calculated order, spins are opposed in 2/3 of the Fe–Fe pairs at 5.42 Å and in 1/3 at 6.87 Å. The real crystal's pattern can be another.", "It isn't an altermagnet, since a translation takes one spin's atoms to the other's, which makes the two spins' bands the same at every k-point. Of the orders that were searched, the best altermagnet lies 13 meV per Fe higher. That compares the best order of each sort on the structure and k-points of the search's rougher runs, and so leaves out what each gains by relaxing.", "The remaining notes are on the crystal's structure and ground state.", "The crystal's relaxation began in space group R3 with 22 atoms in the primitive cell, and ended within 0.03 Å of the higher symmetry of space group R32."]}}